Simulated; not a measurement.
{"material": "amorphous Ga₀.₅Y₀.₅O₁.₂₉N₀.₁₄ on GaN", "family": "amorphous insulators on GaN and silicon carbide", "design": {"channel": "GaN", "host": "Ga", "guest": "Y", "share": 0.5, "nitrogen": 0.1}, "what": "one periodic stack of amorphous Ga₀.₅Y₀.₅O₁.₂₉N₀.₁₄ and GaN(0001), with two interfaces", "formula": "Ga144Y24H18N128O69", "method": "Quenched from the melt with the learned potential PET-MAD, and partly relaxed in r²SCAN with the channel's inner planes held. The barriers use this stack's line-up, HSE06 edges for the channel, and dielectric-dependent PBE0 edges for the vibrating glass. The channel is two mirrored halves, whose backs are capped with hydrogen and face each other across a gap.", "check_against_measurements": {"summary": "Barriers for holes were compared with 18 photoemission values from three groups, mostly of simple oxides on GaN. A change of insulator within one group's values was 0.63 eV off, against 1.03 eV for predicting no change, but among the metal oxides alone it was hardly better than predicting no change. Barriers for electrons failed the same check (1.6 eV off, no better than no change), and oxynitrides, the interface's own dipole and the other properties are unchecked.", "properties": {"barrier for holes": {"bar": "missed, with an error in a change of 0.63 eV, where 0.5 was allowed and predicting no change gives 1.03", "least_change_taken_as_resolved": "0.65 eV"}}, "failed": {"barrier for electrons": "an error in a change of 1.63 eV, against a bar of 0.50 and 1.60 for predicting no change"}}, "known_limit": "Against 12 measured cases on GaN and SiC, ten of this method's conduction edges were within about 0.8 eV, as often high as low. MgO's was about 3 eV too low, and that of an oxide of Al and Ti 1.5 eV too high. So a change in the barrier for electrons between insulators was no better than predicting none.", "caveats": ["By our own rule, a cell is partly crystallised if its cations' strongest Bragg peak is over half a perfect crystal's. Glassy ones have 0.15 to 0.4 of it, and some lie between.", "The hybrid's gaps of these glasses can miss those of real films by about 2 eV either way. Silica's is 9.9 eV against a measured 8.9 (Afanas'ev and Stesmans, 2000), and MgO's barriers on GaN are 2.3 eV for holes and 0.1 for electrons, against a measured 1.2 and 2.8 (Supardan and colleagues, 2019)."], "against_photoemission": "This very pair wasn't compared. In the check's Ga₂O₃ on GaN, the insulator's conduction edge over the channel's valence edge is 0.38 eV below one group's measured value, and the barrier for holes is within 0.1 eV of one group's measured value. Nitrogen moves the valence edge, and this design may miss by another amount.", "quench_ps": 13.8, "partly_crystallised": false, "strongest_bragg_peak_of_the_cations": 0.346, "barriers_ev": {"electrons": 0.796, "holes": 0.805}, "r2scan_gap_at_one_k_point_ev": 2.091, "largest_force_left_ev_angstrom": 0.059, "structure_from_learned_potential": {"lattice_angstrom": [[9.567, 5.524, 0.0], [-9.567, 5.524, 0.0], [0.0, 0.0, 47.307]], "sites_fractional": [["Ga", 0.0051, 0.5078, 0.598], ["Ga", 0.1699, 0.8377, 0.5923], ["Ga", 0.001, 0.0045, 0.5919], ["Ga", 0.1673, 0.3354, 0.5893], ["Ga", 0.3384, 0.6739, 0.594], ["Ga", 0.3385, 0.1712, 0.5894], ["Ga", 0.4977, 0.5003, 0.5935], ["Ga", 0.6713, 0.8349, 0.5898], ["Ga", 0.5046, 0.0024, 0.5924], ["Ga", 0.6692, 0.3361, 0.5962], ["Ga", 0.8374, 0.6689, 0.5945], ["Ga", 0.8371, 0.1724, 0.5947], ["N", 0.1695, 0.6704, 0.5806], ["N", 0.3372, 0.0002, 0.5788], ["N", 0.1683, 0.1671, 0.5778], ["N", 0.3351, 0.506, 0.5792], ["N", 0.5033, 0.836, 0.5789], ["N", 0.5067, 0.3391, 0.5796], ["N", 0.6696, 0.6652, 0.5798], ["N", 0.8376, 0.0071, 0.5789], ["N", 0.6705, 0.1713, 0.5804], ["N", 0.836, 0.5019, 0.5814], ["N", 0.0012, 0.8368, 0.5799], ["N", 0.9992, 0.3401, 0.5802], ["Ga", 0.1663, 0.6659, 0.539], ["Ga", 0.3338, 0.9991, 0.5377], ["Ga", 0.1665, 0.1662, 0.5371], ["Ga", 0.3344, 0.5017, 0.5381], ["Ga", 0.4995, 0.8333, 0.5379], ["Ga", 0.5025, 0.3351, 0.5383], ["Ga", 0.6674, 0.6656, 0.5383], ["Ga", 0.8344, 0.002, 0.5378], ["Ga", 0.6676, 0.168, 0.5389], ["Ga", 0.8339, 0.4998, 0.5397], ["Ga", 0.9996, 0.8333, 0.5383], ["Ga", 0.9985, 0.3347, 0.5388], ["N", 0.0, 0.5, 0.5247], ["N", 0.1667, 0.8333, 0.5247], ["N", 0.0, 0.0, 0.5247], ["N", 0.1667, 0.3333, 0.5247], ["N", 0.3333, 0.6667, 0.5247], ["N", 0.3333, 0.1667, 0.5247], ["N", 0.5, 0.5, 0.5247], ["N", 0.6667, 0.8333, 0.5247], ["N", 0.5, 0.0, 0.5247], ["N", 0.6667, 0.3333, 0.5247], ["N", 0.8333, 0.6667, 0.5247], ["N", 0.8333, 0.1667, 0.5247], ["Ga", 0.0, 0.5, 0.4833], ["Ga", 0.1667, 0.8333, 0.4833], ["Ga", 0.0, 0.0, 0.4833], ["Ga", 0.1667, 0.3333, 0.4833], ["Ga", 0.3333, 0.6667, 0.4833], ["Ga", 0.3333, 0.1667, 0.4833], ["Ga", 0.5, 0.5, 0.4833], ["Ga", 0.6667, 0.8333, 0.4833], ["Ga", 0.5, 0.0, 0.4833], ["Ga", 0.6667, 0.3333, 0.4833], ["Ga", 0.8333, 0.6667, 0.4833], ["Ga", 0.8333, 0.1667, 0.4833], ["N", 0.1667, 0.6667, 0.4698], ["N", 0.3333, 1.0, 0.4698], ["N", 0.1667, 0.1667, 0.4698], ["N", 0.3333, 0.5, 0.4698], ["N", 0.5, 0.8333, 0.4698], ["N", 0.5, 0.3333, 0.4698], ["N", 0.6667, 0.6667, 0.4698], ["N", 0.8333, 1.0, 0.4698], ["N", 0.6667, 0.1667, 0.4698], ["N", 0.8333, 0.5, 0.4698], ["N", 0.0, 0.8333, 0.4698], ["N", 1.0, 0.3333, 0.4698], ["Ga", 0.1667, 0.6667, 0.4284], ["Ga", 0.3333, 1.0, 0.4284], ["Ga", 0.1667, 0.1667, 0.4284], ["Ga", 0.3333, 0.5, 0.4284], ["Ga", 0.5, 0.8333, 0.4284], ["Ga", 0.5, 0.3333, 0.4284], ["Ga", 0.6667, 0.6667, 0.4284], ["Ga", 0.8333, 1.0, 0.4284], ["Ga", 0.6667, 0.1667, 0.4284], ["Ga", 0.8333, 0.5, 0.4284], ["Ga", 0.0, 0.8333, 0.4284], ["Ga", 1.0, 0.3333, 0.4284], ["N", 0.0, 0.5, 0.4149], ["N", 0.1667, 0.8333, 0.4149], ["N", 0.0, 0.0, 0.4149], ["N", 0.1667, 0.3333, 0.4149], ["N", 0.3333, 0.6667, 0.4149], ["N", 0.3333, 0.1667, 0.4149], ["N", 0.5, 0.5, 0.4149], ["N", 0.6667, 0.8333, 0.4149], ["N", 0.5, 0.0, 0.4149], ["N", 0.6667, 0.3333, 0.4149], ["N", 0.8333, 0.6667, 0.4149], ["N", 0.8333, 0.1667, 0.4149], ["Ga", 0.0, 0.5, 0.3735], ["Ga", 0.1667, 0.8333, 0.3735], ["Ga", 0.0, 0.0, 0.3735], ["Ga", 0.1667, 0.3333, 0.3735], ["Ga", 0.3333, 0.6667, 0.3735], ["Ga", 0.3333, 0.1667, 0.3735], ["Ga", 0.5, 0.5, 0.3735], ["Ga", 0.6667, 0.8333, 0.3735], ["Ga", 0.5, 0.0, 0.3735], ["Ga", 0.6667, 0.3333, 0.3735], ["Ga", 0.8333, 0.6667, 0.3735], ["Ga", 0.8333, 0.1667, 0.3735], ["N", 0.1667, 0.6667, 0.36], ["N", 0.3333, 1.0, 0.36], ["N", 0.1667, 0.1667, 0.36], ["N", 0.3333, 0.5, 0.36], ["N", 0.5, 0.8333, 0.36], ["N", 0.5, 0.3333, 0.36], ["N", 0.6667, 0.6667, 0.36], ["N", 0.8333, 1.0, 0.36], ["N", 0.6667, 0.1667, 0.36], ["N", 0.8333, 0.5, 0.36], ["N", 0.0, 0.8333, 0.36], ["N", 1.0, 0.3333, 0.36], ["H", 0.3333, 1.0, 0.3384], ["H", 0.1667, 0.1667, 0.3384], ["H", 0.3333, 0.5, 0.3384], ["H", 0.5, 0.8333, 0.3384], ["H", 0.6667, 0.6667, 0.3384], ["H", 0.6667, 0.1667, 0.3384], ["H", 0.8333, 0.5, 0.3384], ["H", 0.0, 0.8333, 0.3384], ["H", 1.0, 0.3333, 0.3384], ["Ga", 0.0045, 0.4964, 0.0024], ["Ga", 0.165, 0.8246, 0.9998], ["Ga", 0.9977, 0.9994, 0.9981], ["Ga", 0.1698, 0.3326, 0.9975], ["Ga", 0.3406, 0.6693, 0.9988], ["Ga", 0.3258, 0.1554, 0.9988], ["Ga", 0.4977, 0.4917, 0.0008], ["Ga", 0.6679, 0.8372, 0.9994], ["Ga", 0.4966, 0.996, 0.0014], ["Ga", 0.6656, 0.3329, 0.0086], ["Ga", 0.8303, 0.6657, 0.9985], ["Ga", 0.8369, 0.1666, 0.9977], ["N", 0.1702, 0.6646, 0.0145], ["N", 0.3286, 0.9937, 0.014], ["N", 0.1648, 0.1653, 0.0126], ["N", 0.334, 0.4983, 0.0132], ["N", 0.5028, 0.8344, 0.0143], ["N", 0.4935, 0.3225, 0.0147], ["N", 0.6644, 0.6647, 0.0129], ["N", 0.8346, 0.0014, 0.0132], ["N", 0.6681, 0.1655, 0.0132], ["N", 0.8346, 0.5003, 0.0138], ["N", 0.999, 0.8311, 0.0121], ["N", 0.0017, 0.3274, 0.0135], ["Ga", 0.1685, 0.6676, 0.0551], ["Ga", 0.3322, 0.9993, 0.0549], ["Ga", 0.1659, 0.1668, 0.054], ["Ga", 0.3324, 0.4998, 0.0543], ["Ga", 0.5002, 0.8324, 0.055], ["Ga", 0.4967, 0.3318, 0.0561], ["Ga", 0.6666, 0.667, 0.0543], ["Ga", 0.8339, 0.0002, 0.0543], ["Ga", 0.6674, 0.1642, 0.0556], ["Ga", 0.8358, 0.5028, 0.0558], ["Ga", 0.0004, 0.8339, 0.054], ["Ga", 0.0007, 0.3314, 0.0545], ["N", 0.0, 0.5, 0.0684], ["N", 0.1667, 0.8333, 0.0684], ["N", 0.0, 0.0, 0.0684], ["N", 0.1667, 0.3333, 0.0684], ["N", 0.3333, 0.6667, 0.0684], ["N", 0.3333, 0.1667, 0.0684], ["N", 0.5, 0.5, 0.0684], ["N", 0.6667, 0.8333, 0.0684], ["N", 0.5, 0.0, 0.0684], ["N", 0.6667, 0.3333, 0.0684], ["N", 0.8333, 0.6667, 0.0684], ["N", 0.8333, 0.1667, 0.0684], ["Ga", 0.0, 0.5, 0.1098], ["Ga", 0.1667, 0.8333, 0.1098], ["Ga", 0.0, 0.0, 0.1098], ["Ga", 0.1667, 0.3333, 0.1098], ["Ga", 0.3333, 0.6667, 0.1098], ["Ga", 0.3333, 0.1667, 0.1098], ["Ga", 0.5, 0.5, 0.1098], ["Ga", 0.6667, 0.8333, 0.1098], ["Ga", 0.5, 0.0, 0.1098], ["Ga", 0.6667, 0.3333, 0.1098], ["Ga", 0.8333, 0.6667, 0.1098], ["Ga", 0.8333, 0.1667, 0.1098], ["N", 0.1667, 0.6667, 0.1233], ["N", 0.3333, 1.0, 0.1233], ["N", 0.1667, 0.1667, 0.1233], ["N", 0.3333, 0.5, 0.1233], ["N", 0.5, 0.8333, 0.1233], ["N", 0.5, 0.3333, 0.1233], ["N", 0.6667, 0.6667, 0.1233], ["N", 0.8333, 1.0, 0.1233], ["N", 0.6667, 0.1667, 0.1233], ["N", 0.8333, 0.5, 0.1233], ["N", 0.0, 0.8333, 0.1233], ["N", 1.0, 0.3333, 0.1233], ["Ga", 0.1667, 0.6667, 0.1647], ["Ga", 0.3333, 1.0, 0.1647], ["Ga", 0.1667, 0.1667, 0.1647], ["Ga", 0.3333, 0.5, 0.1647], ["Ga", 0.5, 0.8333, 0.1647], ["Ga", 0.5, 0.3333, 0.1647], ["Ga", 0.6667, 0.6667, 0.1647], ["Ga", 0.8333, 1.0, 0.1647], ["Ga", 0.6667, 0.1667, 0.1647], ["Ga", 0.8333, 0.5, 0.1647], ["Ga", 0.0, 0.8333, 0.1647], ["Ga", 1.0, 0.3333, 0.1647], ["N", 0.0, 0.5, 0.1782], ["N", 0.1667, 0.8333, 0.1782], ["N", 0.0, 0.0, 0.1782], ["N", 0.1667, 0.3333, 0.1782], ["N", 0.3333, 0.6667, 0.1782], ["N", 0.3333, 0.1667, 0.1782], ["N", 0.5, 0.5, 0.1782], ["N", 0.6667, 0.8333, 0.1782], ["N", 0.5, 0.0, 0.1782], ["N", 0.6667, 0.3333, 0.1782], ["N", 0.8333, 0.6667, 0.1782], ["N", 0.8333, 0.1667, 0.1782], ["Ga", 0.0, 0.5, 0.2196], ["Ga", 0.1667, 0.8333, 0.2196], ["Ga", 0.0, 0.0, 0.2196], ["Ga", 0.1667, 0.3333, 0.2196], ["Ga", 0.3333, 0.6667, 0.2196], ["Ga", 0.3333, 0.1667, 0.2196], ["Ga", 0.5, 0.5, 0.2196], ["Ga", 0.6667, 0.8333, 0.2196], ["Ga", 0.5, 0.0, 0.2196], ["Ga", 0.6667, 0.3333, 0.2196], ["Ga", 0.8333, 0.6667, 0.2196], ["Ga", 0.8333, 0.1667, 0.2196], ["N", 0.1667, 0.6667, 0.2331], ["N", 0.3333, 1.0, 0.2331], ["N", 0.1667, 0.1667, 0.2331], ["N", 0.3333, 0.5, 0.2331], ["N", 0.5, 0.8333, 0.2331], ["N", 0.5, 0.3333, 0.2331], ["N", 0.6667, 0.6667, 0.2331], ["N", 0.8333, 1.0, 0.2331], ["N", 0.6667, 0.1667, 0.2331], ["N", 0.8333, 0.5, 0.2331], ["N", 0.0, 0.8333, 0.2331], ["N", 1.0, 0.3333, 0.2331], ["H", 0.3333, 1.0, 0.2547], ["H", 0.1667, 0.1667, 0.2547], ["H", 0.3333, 0.5, 0.2547], ["H", 0.5, 0.8333, 0.2547], ["H", 0.6667, 0.6667, 0.2547], ["H", 0.6667, 0.1667, 0.2547], ["H", 0.8333, 0.5, 0.2547], ["H", 0.0, 0.8333, 0.2547], ["H", 1.0, 0.3333, 0.2547], ["O", 0.5097, 0.4559, 0.9635], ["N", 0.0085, 0.5264, 0.6384], ["O", 0.4579, 0.5188, 0.9109], ["O", 0.265, 0.3826, 0.8308], ["O", 0.2467, 0.4586, 0.7376], ["Ga", 0.8441, 0.7371, 0.8779], ["O", 0.1617, 0.32, 0.6275], ["O", 0.0867, 0.4805, 0.859], ["O", 0.0938, 0.6306, 0.7436], ["Y", 0.9572, 0.3453, 0.8931], ["Y", 0.6466, 0.1733, 0.9374], ["Y", 0.817, 0.859, 0.7262], ["O", 0.7933, 0.2976, 0.8614], ["O", 0.1304, 0.4579, 0.7892], ["Ga", 0.5912, 0.5453, 0.7176], ["O", 0.6534, 0.9558, 0.8486], ["Y", 0.8076, 0.9239, 0.8195], ["Ga", 0.9647, 0.637, 0.719], ["Ga", 0.3787, 0.2982, 0.8283], ["Y", 0.9453, 0.5902, 0.9345], ["O", 0.5571, 0.3704, 0.7262], ["Y", 0.1313, 0.9561, 0.9362], ["O", 0.4846, 0.0016, 0.9628], ["N", 0.4939, 0.0834, 0.8576], ["O", 0.919, 0.9591, 0.7729], ["O", 0.2509, 0.1045, 0.8267], ["N", 0.6879, 0.5762, 0.8607], ["Ga", 0.5338, 0.8012, 0.76], ["O", 0.9997, 0.7261, 0.8953], ["Y", 0.6604, 0.6682, 0.6546], ["O", 0.8531, 0.46, 0.7042], ["N", 0.5113, 0.3928, 0.7996], ["O", 0.5204, 0.9973, 0.632], ["O", 0.4842, 0.5067, 0.6321], ["O", 0.2834, 0.0088, 0.7369], ["Ga", 0.3933, 0.7989, 0.6644], ["O", 0.2262, 0.088, 0.8989], ["Y", 0.6453, 0.3639, 0.8775], ["O", 0.6897, 0.8423, 0.6284], ["O", 0.1133, 0.8947, 0.7879], ["Y", 0.477, 0.1428, 0.6601], ["O", 0.508, 0.2364, 0.914], ["Ga", 0.5701, 0.9832, 0.7069], ["O", 0.4545, 0.5165, 0.6897], ["Y", 0.4577, 0.8027, 0.8229], ["Ga", 0.1887, 0.5198, 0.9476], ["Ga", 0.1119, 0.0691, 0.7914], ["O", 0.1588, 0.8536, 0.6325], ["Y", 0.8331, 0.0055, 0.9295], ["O", 0.9633, 0.2817, 0.7444], ["O", 0.8191, 0.65, 0.9598], ["O", 0.365, 0.7068, 0.7816], ["Y", 0.4503, 0.5429, 0.8665], ["O", 0.8183, 0.165, 0.959], ["O", 0.9922, 0.1667, 0.8943], ["O", 0.6533, 0.2275, 0.7542], ["Y", 0.2922, 0.4794, 0.657], ["Y", 0.0371, 0.3367, 0.8243], ["N", 0.3512, 0.8972, 0.9059], ["O", 0.1939, 0.3577, 0.9577], ["O", 0.8064, 0.1827, 0.8115], ["O", 0.6645, 0.3157, 0.6359], ["Ga", 0.177, 0.0246, 0.6437], ["O", 0.7966, 0.3887, 0.9156], ["O", 0.166, 0.8076, 0.9597], ["Y", 0.186, 0.6973, 0.8756], ["Ga", 0.6847, 0.137, 0.842], ["Y", 0.7673, 0.1271, 0.7664], ["Ga", 0.3494, 0.0068, 0.8285], ["Y", 0.4439, 0.2092, 0.7649], ["O", 0.9918, 0.0001, 0.9589], ["O", 0.1178, 0.5455, 0.9138], ["O", 0.2985, 0.6438, 0.6885], ["O", 0.0193, 0.4922, 0.9645], ["O", 0.3505, 0.6819, 0.6334], ["O", 0.6508, 0.182, 0.6931], ["Y", 0.0959, 0.0969, 0.8639], ["Ga", 0.0149, 0.1837, 0.648], ["O", 0.6644, 0.0358, 0.9076], ["O", 0.6423, 0.9135, 0.7889], ["O", 0.028, 0.0028, 0.7139], ["O", 0.0562, 0.7663, 0.6897], ["N", 0.5412, 0.6539, 0.7419], ["Y", 0.8429, 0.348, 0.6611], ["Ga", 0.6449, 0.5612, 0.82], ["O", 0.7417, 0.6775, 0.6968], ["O", 0.8484, 0.6807, 0.6346], ["O", 0.5157, 0.6388, 0.8211], ["O", 0.2315, 0.2189, 0.7685], ["Ga", 0.3522, 0.8378, 0.944], ["O", 0.7926, 0.7173, 0.8042], ["Y", 0.6276, 0.6571, 0.94], ["O", 0.6798, 0.8487, 0.9609], ["Ga", 0.6937, 0.3202, 0.7209], ["O", 0.2639, 0.8168, 0.8348], ["O", 0.9258, 0.8955, 0.8555], ["O", 0.4195, 0.0274, 0.792], ["Ga", 0.0144, 0.691, 0.6503], ["O", 0.4563, 0.8821, 0.7374], ["O", 0.4282, 0.3248, 0.8657], ["Ga", 0.0904, 0.4676, 0.7523], ["Y", 0.2694, 0.8427, 0.7646], ["Y", 0.3587, 0.318, 0.9328], ["O", 0.0893, 0.2806, 0.6813], ["O", 0.4037, 0.9456, 0.6839], ["Ga", 0.1682, 0.9572, 0.7062], ["O", 0.2951, 0.1316, 0.9605], ["O", 0.2562, 0.0855, 0.6782], ["O", 0.3414, 0.1565, 0.6276], ["O", 0.727, 0.9961, 0.7277], ["Ga", 0.3887, 0.078, 0.8925], ["Ga", 0.679, 0.9872, 0.6447], ["Ga", 0.3862, 0.6041, 0.7162], ["O", 0.0198, 0.1192, 0.8199], ["Ga", 0.9306, 0.788, 0.7784], ["O", 0.594, 0.8744, 0.6767], ["Ga", 0.5181, 0.9222, 0.8831], ["Y", 0.1088, 0.2246, 0.7251], ["N", 0.3523, 0.68, 0.9588], ["Y", 0.3514, 0.4895, 0.786], ["O", 0.882, 0.7035, 0.7441], ["O", 0.7869, 0.8012, 0.9092], ["O", 0.4163, 0.7326, 0.8697], ["O", 0.0185, 0.0252, 0.633], ["N", 0.8398, 0.1608, 0.6368]]}, "structure_after_r2scan": {"lattice_angstrom": [[9.567, 5.524, 0.0], [-9.567, 5.524, 0.0], [0.0, 0.0, 47.307]], "sites_fractional": [["Ga", 0.0032, 0.5068, 0.598], ["Ga", 0.1685, 0.8367, 0.5924], ["Ga", 0.9999, 0.0038, 0.5921], ["Ga", 0.1663, 0.3349, 0.5893], ["Ga", 0.3372, 0.6727, 0.594], ["Ga", 0.3371, 0.1704, 0.5897], ["Ga", 0.4969, 0.5, 0.5936], ["Ga", 0.6702, 0.8341, 0.59], ["Ga", 0.5033, 0.0014, 0.5923], ["Ga", 0.6676, 0.3348, 0.5962], ["Ga", 0.8355, 0.668, 0.5947], ["Ga", 0.8359, 0.1715, 0.5948], ["N", 0.1685, 0.6698, 0.5807], ["N", 0.336, 0.9995, 0.5788], ["N", 0.1674, 0.1666, 0.5778], ["N", 0.3342, 0.5052, 0.5791], ["N", 0.5023, 0.835, 0.5789], ["N", 0.5052, 0.3382, 0.5797], ["N", 0.6685, 0.6649, 0.5797], ["N", 0.8367, 0.0064, 0.579], ["N", 0.6695, 0.1704, 0.5803], ["N", 0.8342, 0.5012, 0.5814], ["N", 0.9999, 0.8361, 0.58], ["N", 0.9979, 0.3391, 0.5802], ["Ga", 0.1662, 0.6659, 0.5391], ["Ga", 0.3337, 0.999, 0.5378], ["Ga", 0.1664, 0.1662, 0.5372], ["Ga", 0.3343, 0.5017, 0.5381], ["Ga", 0.4994, 0.8332, 0.5379], ["Ga", 0.5024, 0.3351, 0.5384], ["Ga", 0.6673, 0.6655, 0.5384], ["Ga", 0.8344, 0.002, 0.5379], ["Ga", 0.6676, 0.1679, 0.5389], ["Ga", 0.8336, 0.4997, 0.5397], ["Ga", 0.9994, 0.8332, 0.5384], ["Ga", 0.9982, 0.3346, 0.5388], ["N", 0.0, 0.5, 0.5247], ["N", 0.1667, 0.8333, 0.5247], ["N", 0.0, 0.0, 0.5247], ["N", 0.1667, 0.3333, 0.5247], ["N", 0.3333, 0.6667, 0.5247], ["N", 0.3333, 0.1667, 0.5247], ["N", 0.5, 0.5, 0.5247], ["N", 0.6667, 0.8333, 0.5247], ["N", 0.5, 0.0, 0.5247], ["N", 0.6667, 0.3333, 0.5247], ["N", 0.8333, 0.6667, 0.5247], ["N", 0.8333, 0.1667, 0.5247], ["Ga", 0.0, 0.5, 0.4833], ["Ga", 0.1667, 0.8333, 0.4833], ["Ga", 0.0, 0.0, 0.4833], ["Ga", 0.1667, 0.3333, 0.4833], ["Ga", 0.3333, 0.6667, 0.4833], ["Ga", 0.3333, 0.1667, 0.4833], ["Ga", 0.5, 0.5, 0.4833], ["Ga", 0.6667, 0.8333, 0.4833], ["Ga", 0.5, 0.0, 0.4833], ["Ga", 0.6667, 0.3333, 0.4833], ["Ga", 0.8333, 0.6667, 0.4833], ["Ga", 0.8333, 0.1667, 0.4833], ["N", 0.1667, 0.6667, 0.4698], ["N", 0.3333, 1.0, 0.4698], ["N", 0.1667, 0.1667, 0.4698], ["N", 0.3333, 0.5, 0.4698], ["N", 0.5, 0.8333, 0.4698], ["N", 0.5, 0.3333, 0.4698], ["N", 0.6667, 0.6667, 0.4698], ["N", 0.8333, 1.0, 0.4698], ["N", 0.6667, 0.1667, 0.4698], ["N", 0.8333, 0.5, 0.4698], ["N", 0.0, 0.8333, 0.4698], ["N", 1.0, 0.3333, 0.4698], ["Ga", 0.1667, 0.6667, 0.4284], ["Ga", 0.3333, 1.0, 0.4284], ["Ga", 0.1667, 0.1667, 0.4284], ["Ga", 0.3333, 0.5, 0.4284], ["Ga", 0.5, 0.8333, 0.4284], ["Ga", 0.5, 0.3333, 0.4284], ["Ga", 0.6667, 0.6667, 0.4284], ["Ga", 0.8333, 1.0, 0.4284], ["Ga", 0.6667, 0.1667, 0.4284], ["Ga", 0.8333, 0.5, 0.4284], ["Ga", 0.0, 0.8333, 0.4284], ["Ga", 1.0, 0.3333, 0.4284], ["N", 0.0, 0.5, 0.4149], ["N", 0.1667, 0.8333, 0.4149], ["N", 0.0, 0.0, 0.4149], ["N", 0.1667, 0.3333, 0.4149], ["N", 0.3333, 0.6667, 0.4149], ["N", 0.3333, 0.1667, 0.4149], ["N", 0.5, 0.5, 0.4149], ["N", 0.6667, 0.8333, 0.4149], ["N", 0.5, 0.0, 0.4149], ["N", 0.6667, 0.3333, 0.4149], ["N", 0.8333, 0.6667, 0.4149], ["N", 0.8333, 0.1667, 0.4149], ["Ga", 0.0, 0.5, 0.3735], ["Ga", 0.1667, 0.8333, 0.3735], ["Ga", 0.0, 0.0, 0.3735], ["Ga", 0.1667, 0.3333, 0.3735], ["Ga", 0.3333, 0.6667, 0.3735], ["Ga", 0.3333, 0.1667, 0.3735], ["Ga", 0.5, 0.5, 0.3735], ["Ga", 0.6667, 0.8333, 0.3735], ["Ga", 0.5, 0.0, 0.3735], ["Ga", 0.6667, 0.3333, 0.3735], ["Ga", 0.8333, 0.6667, 0.3735], ["Ga", 0.8333, 0.1667, 0.3735], ["N", 0.1667, 0.6667, 0.36], ["N", 0.3333, 1.0, 0.36], ["N", 0.1667, 0.1667, 0.36], ["N", 0.3333, 0.5, 0.36], ["N", 0.5, 0.8333, 0.36], ["N", 0.5, 0.3333, 0.36], ["N", 0.6667, 0.6667, 0.36], ["N", 0.8333, 1.0, 0.36], ["N", 0.6667, 0.1667, 0.36], ["N", 0.8333, 0.5, 0.36], ["N", 0.0, 0.8333, 0.36], ["N", 1.0, 0.3333, 0.36], ["H", 0.3333, 1.0, 0.3384], ["H", 0.1667, 0.1667, 0.3384], ["H", 0.3333, 0.5, 0.3384], ["H", 0.5, 0.8333, 0.3384], ["H", 0.6667, 0.6667, 0.3384], ["H", 0.6667, 0.1667, 0.3384], ["H", 0.8333, 0.5, 0.3384], ["H", 0.0, 0.8333, 0.3384], ["H", 1.0, 0.3333, 0.3384], ["Ga", 0.0035, 0.4967, 0.0024], ["Ga", 0.164, 0.8249, 0.9998], ["Ga", 0.9969, 0.9999, 0.998], ["Ga", 0.1689, 0.3327, 0.9975], ["Ga", 0.3395, 0.6695, 0.9985], ["Ga", 0.3245, 0.1552, 0.9987], ["Ga", 0.4965, 0.4915, 0.0008], ["Ga", 0.6669, 0.8369, 0.9991], ["Ga", 0.4956, 0.9961, 0.0012], ["Ga", 0.6648, 0.3335, 0.0085], ["Ga", 0.8297, 0.6655, 0.9986], ["Ga", 0.8358, 0.1667, 0.9975], ["N", 0.1693, 0.6649, 0.0145], ["N", 0.3278, 0.9939, 0.0139], ["N", 0.1641, 0.1657, 0.0126], ["N", 0.3332, 0.4986, 0.0131], ["N", 0.5021, 0.8345, 0.0142], ["N", 0.4924, 0.3224, 0.0146], ["N", 0.6636, 0.6646, 0.0129], ["N", 0.8337, 0.0015, 0.0131], ["N", 0.6672, 0.1657, 0.013], ["N", 0.8342, 0.5006, 0.0139], ["N", 0.9984, 0.8318, 0.0121], ["N", 0.0009, 0.3275, 0.0134], ["Ga", 0.1684, 0.6677, 0.055], ["Ga", 0.332, 0.9993, 0.0548], ["Ga", 0.1657, 0.1669, 0.0539], ["Ga", 0.3322, 0.4999, 0.0542], ["Ga", 0.5001, 0.8324, 0.0548], ["Ga", 0.4964, 0.3317, 0.0559], ["Ga", 0.6664, 0.6671, 0.0542], ["Ga", 0.8337, 0.0001, 0.0541], ["Ga", 0.6673, 0.1642, 0.0553], ["Ga", 0.8358, 0.5028, 0.0557], ["Ga", 0.0003, 0.834, 0.0539], ["Ga", 0.0006, 0.3314, 0.0544], ["N", 0.0, 0.5, 0.0684], ["N", 0.1667, 0.8333, 0.0684], ["N", 0.0, 0.0, 0.0684], ["N", 0.1667, 0.3333, 0.0684], ["N", 0.3333, 0.6667, 0.0684], ["N", 0.3333, 0.1667, 0.0684], ["N", 0.5, 0.5, 0.0684], ["N", 0.6667, 0.8333, 0.0684], ["N", 0.5, 0.0, 0.0684], ["N", 0.6667, 0.3333, 0.0684], ["N", 0.8333, 0.6667, 0.0684], ["N", 0.8333, 0.1667, 0.0684], ["Ga", 0.0, 0.5, 0.1098], ["Ga", 0.1667, 0.8333, 0.1098], ["Ga", 0.0, 0.0, 0.1098], ["Ga", 0.1667, 0.3333, 0.1098], ["Ga", 0.3333, 0.6667, 0.1098], ["Ga", 0.3333, 0.1667, 0.1098], ["Ga", 0.5, 0.5, 0.1098], ["Ga", 0.6667, 0.8333, 0.1098], ["Ga", 0.5, 0.0, 0.1098], ["Ga", 0.6667, 0.3333, 0.1098], ["Ga", 0.8333, 0.6667, 0.1098], ["Ga", 0.8333, 0.1667, 0.1098], ["N", 0.1667, 0.6667, 0.1233], ["N", 0.3333, 1.0, 0.1233], ["N", 0.1667, 0.1667, 0.1233], ["N", 0.3333, 0.5, 0.1233], ["N", 0.5, 0.8333, 0.1233], ["N", 0.5, 0.3333, 0.1233], ["N", 0.6667, 0.6667, 0.1233], ["N", 0.8333, 1.0, 0.1233], ["N", 0.6667, 0.1667, 0.1233], ["N", 0.8333, 0.5, 0.1233], ["N", 0.0, 0.8333, 0.1233], ["N", 1.0, 0.3333, 0.1233], ["Ga", 0.1667, 0.6667, 0.1647], ["Ga", 0.3333, 1.0, 0.1647], ["Ga", 0.1667, 0.1667, 0.1647], ["Ga", 0.3333, 0.5, 0.1647], ["Ga", 0.5, 0.8333, 0.1647], ["Ga", 0.5, 0.3333, 0.1647], ["Ga", 0.6667, 0.6667, 0.1647], ["Ga", 0.8333, 1.0, 0.1647], ["Ga", 0.6667, 0.1667, 0.1647], ["Ga", 0.8333, 0.5, 0.1647], ["Ga", 0.0, 0.8333, 0.1647], ["Ga", 1.0, 0.3333, 0.1647], ["N", 0.0, 0.5, 0.1782], ["N", 0.1667, 0.8333, 0.1782], ["N", 0.0, 0.0, 0.1782], ["N", 0.1667, 0.3333, 0.1782], ["N", 0.3333, 0.6667, 0.1782], ["N", 0.3333, 0.1667, 0.1782], ["N", 0.5, 0.5, 0.1782], ["N", 0.6667, 0.8333, 0.1782], ["N", 0.5, 0.0, 0.1782], ["N", 0.6667, 0.3333, 0.1782], ["N", 0.8333, 0.6667, 0.1782], ["N", 0.8333, 0.1667, 0.1782], ["Ga", 0.0, 0.5, 0.2196], ["Ga", 0.1667, 0.8333, 0.2196], ["Ga", 0.0, 0.0, 0.2196], ["Ga", 0.1667, 0.3333, 0.2196], ["Ga", 0.3333, 0.6667, 0.2196], ["Ga", 0.3333, 0.1667, 0.2196], ["Ga", 0.5, 0.5, 0.2196], ["Ga", 0.6667, 0.8333, 0.2196], ["Ga", 0.5, 0.0, 0.2196], ["Ga", 0.6667, 0.3333, 0.2196], ["Ga", 0.8333, 0.6667, 0.2196], ["Ga", 0.8333, 0.1667, 0.2196], ["N", 0.1667, 0.6667, 0.2331], ["N", 0.3333, 1.0, 0.2331], ["N", 0.1667, 0.1667, 0.2331], ["N", 0.3333, 0.5, 0.2331], ["N", 0.5, 0.8333, 0.2331], ["N", 0.5, 0.3333, 0.2331], ["N", 0.6667, 0.6667, 0.2331], ["N", 0.8333, 1.0, 0.2331], ["N", 0.6667, 0.1667, 0.2331], ["N", 0.8333, 0.5, 0.2331], ["N", 0.0, 0.8333, 0.2331], ["N", 1.0, 0.3333, 0.2331], ["H", 0.3333, 1.0, 0.2547], ["H", 0.1667, 0.1667, 0.2547], ["H", 0.3333, 0.5, 0.2547], ["H", 0.5, 0.8333, 0.2547], ["H", 0.6667, 0.6667, 0.2547], ["H", 0.6667, 0.1667, 0.2547], ["H", 0.8333, 0.5, 0.2547], ["H", 0.0, 0.8333, 0.2547], ["H", 1.0, 0.3333, 0.2547], ["O", 0.5068, 0.4546, 0.9635], ["N", 0.0026, 0.5237, 0.6382], ["O", 0.4582, 0.5174, 0.9108], ["O", 0.2605, 0.3796, 0.831], ["O", 0.2424, 0.4553, 0.7373], ["Ga", 0.8436, 0.7376, 0.8778], ["O", 0.1583, 0.3209, 0.6274], ["O", 0.0814, 0.4781, 0.8589], ["O", 0.0869, 0.6252, 0.7439], ["Y", 0.9524, 0.3444, 0.893], ["Y", 0.6438, 0.1713, 0.937], ["Y", 0.8151, 0.8575, 0.7269], ["O", 0.787, 0.2957, 0.8616], ["O", 0.1266, 0.4526, 0.7887], ["Ga", 0.5884, 0.5442, 0.7184], ["O", 0.6512, 0.9556, 0.8483], ["Y", 0.804, 0.9216, 0.8196], ["Ga", 0.9587, 0.633, 0.7192], ["Ga", 0.375, 0.2967, 0.8286], ["Y", 0.9444, 0.5906, 0.9343], ["O", 0.5524, 0.368, 0.7267], ["Y", 0.128, 0.9549, 0.9359], ["O", 0.4831, 0.0012, 0.9627], ["N", 0.4884, 0.078, 0.8578], ["O", 0.9167, 0.9569, 0.7728], ["O", 0.2474, 0.1029, 0.8266], ["N", 0.6862, 0.5774, 0.8608], ["Ga", 0.5312, 0.7994, 0.76], ["O", 0.9984, 0.725, 0.8951], ["Y", 0.6572, 0.668, 0.6554], ["O", 0.8458, 0.4568, 0.7042], ["N", 0.5088, 0.3902, 0.8001], ["O", 0.5191, 0.9959, 0.6317], ["O", 0.4839, 0.5071, 0.6321], ["O", 0.279, 0.0036, 0.7371], ["Ga", 0.3888, 0.794, 0.6644], ["O", 0.2212, 0.0873, 0.8987], ["Y", 0.6423, 0.3651, 0.8778], ["O", 0.6875, 0.8415, 0.6285], ["O", 0.1105, 0.8925, 0.7882], ["Y", 0.473, 0.1378, 0.66], ["O", 0.5044, 0.234, 0.9141], ["Ga", 0.5633, 0.9778, 0.7071], ["O", 0.4547, 0.5171, 0.69], ["Y", 0.4553, 0.8018, 0.8228], ["Ga", 0.1854, 0.5186, 0.9476], ["Ga", 0.1094, 0.0674, 0.7915], ["O", 0.1543, 0.8505, 0.6325], ["Y", 0.8306, 0.0046, 0.9293], ["O", 0.9595, 0.2765, 0.7438], ["O", 0.8169, 0.6465, 0.96], ["O", 0.3617, 0.7052, 0.7818], ["Y", 0.448, 0.5428, 0.8666], ["O", 0.8159, 0.1634, 0.9588], ["O", 0.9882, 0.1668, 0.8941], ["O", 0.6477, 0.2218, 0.754], ["Y", 0.2915, 0.4758, 0.6574], ["Y", 0.0326, 0.3347, 0.8242], ["N", 0.3469, 0.8966, 0.906], ["O", 0.1921, 0.3571, 0.9577], ["O", 0.8029, 0.1844, 0.8114], ["O", 0.6608, 0.3122, 0.6357], ["Ga", 0.1734, 0.0215, 0.6441], ["O", 0.7932, 0.3895, 0.9157], ["O", 0.1629, 0.8077, 0.9597], ["Y", 0.1822, 0.6947, 0.8753], ["Ga", 0.68, 0.1359, 0.8419], ["Y", 0.765, 0.1257, 0.7667], ["Ga", 0.3439, 0.0031, 0.8283], ["Y", 0.4413, 0.2074, 0.7657], ["O", 0.9893, 0.9992, 0.9588], ["O", 0.1149, 0.5436, 0.9137], ["O", 0.2951, 0.6392, 0.6883], ["O", 0.0161, 0.4913, 0.9645], ["O", 0.3471, 0.6782, 0.6334], ["O", 0.6453, 0.1772, 0.6931], ["Y", 0.0936, 0.0996, 0.8637], ["Ga", 0.0135, 0.1837, 0.6482], ["O", 0.6613, 0.0341, 0.9075], ["O", 0.6391, 0.9121, 0.7889], ["O", 0.024, 0.9993, 0.7136], ["O", 0.0511, 0.7616, 0.6898], ["N", 0.534, 0.6474, 0.7429], ["Y", 0.8392, 0.3466, 0.6613], ["Ga", 0.6415, 0.56, 0.8201], ["O", 0.7388, 0.6771, 0.6975], ["O", 0.8443, 0.6795, 0.6347], ["O", 0.5133, 0.6379, 0.8213], ["O", 0.229, 0.2163, 0.7683], ["Ga", 0.3486, 0.8376, 0.9439], ["O", 0.7897, 0.7163, 0.8045], ["Y", 0.6277, 0.6551, 0.9398], ["O", 0.6774, 0.8459, 0.9607], ["Ga", 0.6864, 0.3153, 0.7209], ["O", 0.2598, 0.8135, 0.8347], ["O", 0.9237, 0.8971, 0.8558], ["O", 0.4159, 0.0234, 0.792], ["Ga", 0.0098, 0.6883, 0.6505], ["O", 0.4454, 0.8683, 0.7363], ["O", 0.4246, 0.324, 0.866], ["Ga", 0.0857, 0.4625, 0.7519], ["Y", 0.2645, 0.838, 0.7648], ["Y", 0.3558, 0.3169, 0.9327], ["O", 0.0927, 0.2776, 0.6814], ["O", 0.3978, 0.9407, 0.6835], ["Ga", 0.1641, 0.9529, 0.7064], ["O", 0.2921, 0.1304, 0.9604], ["O", 0.2528, 0.0812, 0.6785], ["O", 0.3373, 0.1534, 0.6278], ["O", 0.7181, 0.9888, 0.7284], ["Ga", 0.3838, 0.0771, 0.8924], ["Ga", 0.6768, 0.9863, 0.6449], ["Ga", 0.3824, 0.6025, 0.7166], ["O", 0.0151, 0.1172, 0.8196], ["Ga", 0.9279, 0.7861, 0.7788], ["O", 0.5906, 0.8722, 0.6766], ["Ga", 0.5126, 0.9219, 0.8829], ["Y", 0.1086, 0.2214, 0.7255], ["N", 0.3486, 0.6794, 0.9586], ["Y", 0.349, 0.489, 0.7859], ["O", 0.8785, 0.7008, 0.7445], ["O", 0.7888, 0.801, 0.9097], ["O", 0.4131, 0.7312, 0.8698], ["O", 0.017, 0.0252, 0.6329], ["N", 0.8379, 0.1601, 0.6369]]}, "definitions": "The barrier for holes is the channel's valence edge less the insulator's, and that for electrons is the insulator's conduction edge less the channel's. By our own rule, the glass's valence edge passes over one filled level for every 20 anions, which in oxides usually puts it 0.2 to 0.7 eV under the highest, and with nitrogen can put it further. Its conduction edge passes over up to as many empty levels that are spread over fewer than ten atoms.", "run_times": ["r²SCAN and HSE06 on the channel's crystal (4 atoms): 11 s on 16 vCPUs (Intel Xeon).", "melt, quench and vibrations of the glass with PET-MAD, 6 runs (112 atoms): 2,056 to 2,208 s each on 4 vCPUs (AMD EPYC).", "r²SCAN relaxation of the glass in the DFT code, 6 runs (112 atoms): 217 to 766 s each on 16 vCPUs (Intel Xeon).", "levels of the glass in the DFT code, once with HSE06 and twice with dielectric-dependent PBE0, 6 runs (112 atoms): 439 to 732 s each on 16 vCPUs (Intel Xeon).", "melt and quench of the insulator on the channel with PET-MAD, 10 runs (293 atoms): 1,426 to 2,333 s each on 16 vCPUs (AMD EPYC).", "r²SCAN relaxation of the stack in the DFT code, 10 runs (383 atoms): 389 to 829 s each on 16 vCPUs (Intel Xeon)."]}